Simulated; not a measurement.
{"formula": "Cs2PtH6", "space_group": "Fm-3m", "property": "elastic stiffness", "method": {"name": "r²SCAN, from the stresses under strains of about 1% with the atoms relaxed, at 0 K", "program": "dft", "known_error": "In our tests of r²SCAN on semiconductors and insulators without moments, the bulk modulus was typically 6% from the measured one (167 crystals), and the shear modulus 4%, mostly too high (57)."}, "notes": ["The constants are the independent ones, in Voigt's notation.", "The first three moduli are a polycrystal's, as Hill's means of Reuss's and Voigt's bounds, and they give the sound speeds and the Debye temperature. The hydrostatic bulk modulus is a single crystal's, in the limit of zero pressure. The minimum conductivity is Cahill's estimate of what vibrations alone would carry in the same solid fully disordered, at high temperature, and isn't the crystal's.", "An elastically stable crystal can still have unstable vibrations.", "The values leave out spin–orbit coupling.", "The remaining notes are on the crystal's structure and ground state.", "The gap in r²SCAN is typically 20 to 30% too narrow, by our tests.", "With spin–orbit coupling a gap in r²SCAN is usually too narrow, so it needn't be nearer the real one than the gap without."], "structure": {"cell": {"a": 8.978}, "sites": [["Cs", "8c", 0.25, 0.25, 0.25], ["Pt", "4a", 0, 0, 0], ["H", "24e", 0.1828, 0, 0]], "relaxed_in": "r²SCAN", "starting_structure": "a calculated one from the Materials Project"}, "values": {"bulk_modulus_GPa": 14.0, "shear_modulus_GPa": 5.5, "young_modulus_GPa": 14.5, "poisson_ratio": 0.33, "elastically_stable": true, "elastic_constants_GPa": {"C11": 21.0, "C12": 10.5, "C44": 5.6}, "density_g_per_cm3": 4.29, "hydrostatic_bulk_modulus_GPa": 14.0, "bulk_modulus_bounds_GPa": [14.0, 14.0], "shear_modulus_bounds_GPa": [5.5, 5.5], "universal_anisotropy_index": 0.0, "bulk_over_shear_modulus": 2.57, "young_moduli_along_x_y_z_GPa": [14.0, 14.0, 14.0], "linear_compressibilities_along_x_y_z_per_TPa": [23.8, 23.8, 23.8], "longitudinal_sound_speed_km_per_s": 2.23, "transverse_sound_speed_km_per_s": 1.13, "mean_sound_speed_km_per_s": 1.27, "debye_temperature_K": 139, "minimum_lattice_thermal_conductivity_W_per_m_K": 0.34}, "ground_state": {"method": "r²SCAN", "program": "dft", "energy_above_hull_meV_per_atom": 0, "magnetic_order": "none"}, "run_times": {"this_property": ["r²SCAN relaxation in a fixed cell for the elastic constants, 3 runs (9 atoms, 5×5×5 k-mesh): from 3 s (1 step) to 14 s (4 steps) on 4 vCPUs, summing to 29 s."]}}